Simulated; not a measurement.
{"formula": "YNiPdSi2", "space_group": "I-4m2", "property": "orbital make-up of the electronic states", "method": {"name": "r²SCAN, with Löwdin's projections of the states", "program": "our DFT code", "known_error": "In our tests on 61 crystals, our DFT code and VASP agreed within 0.05 eV on a centre and 1 point on a share nine times in ten, but another choice of orbitals often changes a share by 10 to 60% of itself, and typically moves a centre by 0.1 eV, or by 0.3 for an early metal's d and 0.7 for a metal's p."}, "notes": ["Our DFT code projects the states on free atoms' orbitals, made orthogonal by Löwdin's method, and our own script averages over energy, so counts and shares are approximate.", "A shell's centre is the mean energy of the middle 80% of its filled states, over all its element's atoms, and its marks are the means around their 10% and 90% points. Its count includes its share of the bonds, so a formally empty shell has one too.", "Energies are from the Fermi level, and states are counted down to −12 eV, or −17 for Y 4d and Si 3p. A shell may have gaps between its marks, so its centre is a mean and needn't be a level. Weight in a distant band can pull a mark far out, and the centre too.", "Densities of states are of both spins, and are converged to about 5%, except beside narrow peaks and in dips. Those at the Fermi level are averaged over about 0.1 eV, so beside a steep edge they take in its tail.", "The rest of the states lies in shells that aren't named, such as most elements' outer s, or in no orbital, as between the atoms. Most metals' empty p shells aren't projected on, so their neighbours' counts and shares take in part of that weight.", "The d shell of Y is wide enough to take in part of the neighbours' states, so its weight in the filled states and at the Fermi level can be too high."], "values": {"filled_shells": {"Y 4d": {"electrons_per_atom": 2.2, "centre_eV": -2.74, "lower_mark_eV": -8.0, "upper_mark_eV": -0.3}, "Ni 3d": {"electrons_per_atom": 8.9, "centre_eV": -2.03, "lower_mark_eV": -3.4, "upper_mark_eV": -0.7}, "Pd 4d": {"electrons_per_atom": 9.2, "centre_eV": -4.32, "lower_mark_eV": -6.0, "upper_mark_eV": -2.0}, "Si 3p": {"electrons_per_atom": 3.0, "centre_eV": -3.67, "lower_mark_eV": -6.6, "upper_mark_eV": -0.8}}, "states_at_the_fermi_level_per_eV_per_atom": 0.55, "mean_states_per_eV_per_atom_in_ranges_from_the_fermi_level": {"−1.5 to 0 eV": 0.66, "−0.3 to 0 eV": 0.64, "0 to 0.3 eV": 0.43, "0 to 1.5 eV": 0.32}, "shares_at_the_fermi_level_percent": {"Ni 3d": 30, "Si 3p": 25, "Y 4d": 24, "Pd 4d": 12, "the rest": 10}, "states_at_the_fermi_level_per_eV_per_atom_of_its_element": {"Y 4d": 0.66, "Ni 3d": 0.82, "Pd 4d": 0.33, "Si 3p": 0.34}}, "structure": {"cell": {"a": 4.043, "c": 9.747}, "sites": [["Y", "2a", 0, 0, 0], ["Ni", "2c", 0, 0.5, 0.25], ["Pd", "2d", 0, 0.5, 0.75], ["Si", "4e", 0, 0, 0.3786]], "relaxed_in": "r²SCAN", "starting_structure": "a calculated one from the Open Quantum Materials Database"}, "ground_state": {"method": "r²SCAN", "program": "our DFT code", "energy_above_hull_meV_per_atom": 32, "magnetic_order": "none"}, "notes_on_the_results": {"notes": ["Within 1.5 eV of the Fermi level the density of states, per eV and atom and averaged over about 0.1 eV, is highest (0.94) at −1.40 eV. Within 1.5 eV of the Fermi level it is lowest (0.17) at the upper end of that range."]}, "run_times": {"this_property": ["Our DFT code, r²SCAN single point with density of states (5 atoms, 10×10×10 k-mesh, 18×18×18 k-mesh for the density of states): 59 s on 4 vCPUs (AMD EPYC)."]}}